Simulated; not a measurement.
{"formula": "Sr2GeS8O28", "space_group": "P2_1/c", "property": "infrared spectrum", "method": {"name": "r²SCAN, from the harmonic vibrations at Γ and the Born charges", "program": "dft", "known_error": "In our tests of r²SCAN on 200 measured infrared and Raman lines of 41 crystals, half of the frequencies were within 1.6% and nine in ten within 7%, soft ones worst, but no intensity was compared with a measurement."}, "notes": ["By symmetry, the optical modes are 57Ag + 57Bg, seen in Raman spectra alone; and 59Au + 58Bu, seen in infrared spectra alone.", "Only a few kinds of bond are examined in naming a mode's motion, so it may also stretch others.", "The lines are at their harmonic, transverse frequencies. Stability away from Γ wasn't calculated. Intensities are areas, averaged over directions and for a mole of the formula as it's written. A relative one has the largest as 100, and is null where symmetry forbids the line. Brackets give the direction of the field that is absorbed. Only the main shares of the kinetic energy are given.", "The remaining notes are on the crystal's structure and ground state.", "The gap in r²SCAN is typically 20 to 30% too narrow, by our tests."], "values": {"infrared_active_lines": 117, "strongest_line_cm-1": 1358, "its_intensity_km_per_mol": 1724, "total_intensity_km_per_mol": 21401, "highest_polar_longitudinal_frequency_cm-1": 1439, "lines": [{"frequency_cm-1": 34, "symmetry": "Bg", "relative_intensity": null, "raman_active": true, "kinetic_energy": "O 75%, S 23%"}, {"frequency_cm-1": 40, "symmetry": "Au (∥ b)", "relative_intensity": 0, "raman_active": false, "kinetic_energy": "O 46%, S 25%, Sr 19%"}, {"frequency_cm-1": 45, "symmetry": "Au (∥ b)", "relative_intensity": 0, "raman_active": false, "kinetic_energy": "O 52%, S 27%"}, {"frequency_cm-1": 47, "symmetry": "Ag", "relative_intensity": null, "raman_active": true, "kinetic_energy": "O 75%, S 23%"}, {"frequency_cm-1": 52, "symmetry": "Ag", "relative_intensity": null, "raman_active": true, "kinetic_energy": "O 56%, S 24%, Sr 19%"}, {"frequency_cm-1": 60, "symmetry": "Bu (⊥ b)", "relative_intensity": 0, "raman_active": false, "kinetic_energy": "O 55%, S 25%, Ge 16%"}, {"frequency_cm-1": 60, "symmetry": "Ag", "relative_intensity": null, "raman_active": true, "kinetic_energy": "O 56%, Sr 28%, S 16%"}, {"frequency_cm-1": 60, "symmetry": "Bg", "relative_intensity": null, "raman_active": true, "kinetic_energy": "O 50%, Sr 28%, S 21%"}, {"frequency_cm-1": 63, "symmetry": "Au (∥ b)", "relative_intensity": 0, "raman_active": false, "kinetic_energy": "O 50%, S 25%, Sr 22%"}, {"frequency_cm-1": 65, "symmetry": "Bg", "relative_intensity": null, "raman_active": true, "kinetic_energy": "O 66%, S 28%"}, {"frequency_cm-1": 66, "symmetry": "Bu (⊥ b)", "relative_intensity": 0, "raman_active": false, "kinetic_energy": "O 57%, Sr 20%, S 16%"}, {"frequency_cm-1": 69, "symmetry": "Ag", "relative_intensity": null, "raman_active": true, "kinetic_energy": "O 83%"}, {"frequency_cm-1": 72, "symmetry": "Bg", "relative_intensity": null, "raman_active": true, "kinetic_energy": "O 84%"}, {"frequency_cm-1": 73, "symmetry": "Bu (⊥ b)", "relative_intensity": 1, "raman_active": false, "kinetic_energy": "O 52%, Sr 21%, S 18%"}, {"frequency_cm-1": 75, "symmetry": "Au (∥ b)", "relative_intensity": 0, "raman_active": false, "kinetic_energy": "O 61%, Sr 22%"}, {"frequency_cm-1": 77, "symmetry": "Ag", "relative_intensity": null, "raman_active": true, "kinetic_energy": "O 55%, S 25%, Sr 20%"}, {"frequency_cm-1": 83, "symmetry": "Ag", "relative_intensity": null, "raman_active": true, "kinetic_energy": "O 53%, Sr 32%, S 15%"}, {"frequency_cm-1": 84, "symmetry": "Bg", "relative_intensity": null, "raman_active": true, "kinetic_energy": "O 74%, S 16%"}, {"frequency_cm-1": 84, "symmetry": "Au (∥ b)", "relative_intensity": 0, "raman_active": false, "kinetic_energy": "O 60%, S 24%"}, {"frequency_cm-1": 87, "symmetry": "Au (∥ b)", "relative_intensity": 0, "raman_active": false, "kinetic_energy": "O 61%, S 20%"}, {"frequency_cm-1": 89, "symmetry": "Bu (⊥ b)", "relative_intensity": 2, "raman_active": false, "kinetic_energy": "O 57%, Sr 22%, S 18%"}, {"frequency_cm-1": 92, "symmetry": "Bu (⊥ b)", "relative_intensity": 0, "raman_active": false, "kinetic_energy": "O 64%, S 21%"}, {"frequency_cm-1": 93, "symmetry": "Bg", "relative_intensity": null, "raman_active": true, "kinetic_energy": "O 69%, Sr 19%"}, {"frequency_cm-1": 94, "symmetry": "Ag", "relative_intensity": null, "raman_active": true, "kinetic_energy": "O 65%, Sr 18%, S 17%"}, {"frequency_cm-1": 95, "symmetry": "Bu (⊥ b)", "relative_intensity": 0, "raman_active": false, "kinetic_energy": "O 68%, S 20%"}, {"frequency_cm-1": 99, "symmetry": "Au (∥ b)", "relative_intensity": 0, "raman_active": false, "kinetic_energy": "O 67%, S 19%"}, {"frequency_cm-1": 100, "symmetry": "Bg", "relative_intensity": null, "raman_active": true, "kinetic_energy": "O 62%, Sr 21%, S 17%"}, {"frequency_cm-1": 102, "symmetry": "Bu (⊥ b)", "relative_intensity": 1, "raman_active": false, "kinetic_energy": "O 73%, S 18%"}, {"frequency_cm-1": 106, "symmetry": "Ag", "relative_intensity": null, "raman_active": true, "kinetic_energy": "O 72%, S 18%"}, {"frequency_cm-1": 106, "symmetry": "Au (∥ b)", "relative_intensity": 0, "raman_active": false, "kinetic_energy": "O 70%"}, {"frequency_cm-1": 114, "symmetry": "Bg", "relative_intensity": null, "raman_active": true, "kinetic_energy": "O 66%, Sr 19%, S 16%"}, {"frequency_cm-1": 115, "symmetry": "Au (∥ b)", "relative_intensity": 0, "raman_active": false, "kinetic_energy": "O 81%, S 15%"}, {"frequency_cm-1": 117, "symmetry": "Ag", "relative_intensity": null, "raman_active": true, "kinetic_energy": "O 66%, Sr 20%"}, {"frequency_cm-1": 118, "symmetry": "Bu (⊥ b)", "relative_intensity": 0, "raman_active": false, "kinetic_energy": "O 68%, S 24%"}, {"frequency_cm-1": 119, "symmetry": "Bg", "relative_intensity": null, "raman_active": true, "kinetic_energy": "O 60%, S 21%, Sr 20%"}, {"frequency_cm-1": 126, "symmetry": "Ag", "relative_intensity": null, "raman_active": true, "kinetic_energy": "O 48%, Sr 37%"}, {"frequency_cm-1": 127, "symmetry": "Bg", "relative_intensity": null, "raman_active": true, "kinetic_energy": "O 52%, Sr 31%, S 17%"}, {"frequency_cm-1": 128, "symmetry": "Bu (⊥ b)", "relative_intensity": 3, "raman_active": false, "kinetic_energy": "O 61%, Sr 29%"}, {"frequency_cm-1": 129, "symmetry": "Au (∥ b)", "relative_intensity": 1, "raman_active": false, "kinetic_energy": "O 86%"}, {"frequency_cm-1": 134, "symmetry": "Bu (⊥ b)", "relative_intensity": 1, "raman_active": false, "kinetic_energy": "O 79%, Sr 17%"}, {"frequency_cm-1": 136, "symmetry": "Bg", "relative_intensity": null, "raman_active": true, "kinetic_energy": "O 50%, Sr 40%"}, {"frequency_cm-1": 139, "symmetry": "Au (∥ b)", "relative_intensity": 6, "raman_active": false, "kinetic_energy": "Sr 53%, O 36%"}, {"frequency_cm-1": 141, "symmetry": "Ag", "relative_intensity": null, "raman_active": true, "kinetic_energy": "O 68%, Sr 21%"}, {"frequency_cm-1": 142, "symmetry": "Bu (⊥ b)", "relative_intensity": 4, "raman_active": false, "kinetic_energy": "O 69%, Sr 17%"}, {"frequency_cm-1": 144, "symmetry": "Au (∥ b)", "relative_intensity": 0, "raman_active": false, "kinetic_energy": "O 83%, S 15%"}, {"frequency_cm-1": 148, "symmetry": "Bu (⊥ b)", "relative_intensity": 5, "raman_active": false, "kinetic_energy": "O 50%, Sr 40%"}, {"frequency_cm-1": 150, "symmetry": "Ag", "relative_intensity": null, "raman_active": true, "kinetic_energy": "O 63%, S 22%"}, {"frequency_cm-1": 150, "symmetry": "Au (∥ b)", "relative_intensity": 2, "raman_active": false, "kinetic_energy": "O 47%, Sr 42%"}, {"frequency_cm-1": 154, "symmetry": "Bg", "relative_intensity": null, "raman_active": true, "kinetic_energy": "O 56%, Sr 24%, S 20%"}, {"frequency_cm-1": 154, "symmetry": "Au (∥ b)", "relative_intensity": 0, "raman_active": false, "kinetic_energy": "O 45%, Sr 44%"}, {"frequency_cm-1": 156, "symmetry": "Bu (⊥ b)", "relative_intensity": 11, "raman_active": false, "kinetic_energy": "O 48%, Sr 43%"}, {"frequency_cm-1": 160, "symmetry": "Ag", "relative_intensity": null, "raman_active": true, "kinetic_energy": "O 58%, Sr 27%, S 15%"}, {"frequency_cm-1": 163, "symmetry": "Bg", "relative_intensity": null, "raman_active": true, "kinetic_energy": "O 56%, Sr 29%"}, {"frequency_cm-1": 170, "symmetry": "Ag", "relative_intensity": null, "raman_active": true, "kinetic_energy": "O 56%, Sr 26%, S 19%"}, {"frequency_cm-1": 173, "symmetry": "Bg", "relative_intensity": null, "raman_active": true, "kinetic_energy": "O 62%, S 22%, Sr 15%"}, {"frequency_cm-1": 173, "symmetry": "Au (∥ b)", "relative_intensity": 0, "raman_active": false, "kinetic_energy": "O 89%"}, {"frequency_cm-1": 174, "symmetry": "Bu (⊥ b)", "relative_intensity": 0, "raman_active": false, "kinetic_energy": "O 93%"}, {"frequency_cm-1": 180, "symmetry": "Ag", "relative_intensity": null, "raman_active": true, "kinetic_energy": "O 87%"}, {"frequency_cm-1": 181, "symmetry": "Bg", "relative_intensity": null, "raman_active": true, "kinetic_energy": "O 90%"}, {"frequency_cm-1": 184, "symmetry": "Ag", "relative_intensity": null, "raman_active": true, "kinetic_energy": "O 86%"}, {"frequency_cm-1": 186, "symmetry": "Bg", "relative_intensity": null, "raman_active": true, "kinetic_energy": "O 76%, S 18%"}, {"frequency_cm-1": 188, "symmetry": "Au (∥ b)", "relative_intensity": 1, "raman_active": false, "kinetic_energy": "O 79%, S 17%"}, {"frequency_cm-1": 189, "symmetry": "Ag", "relative_intensity": null, "raman_active": true, "kinetic_energy": "O 84%, S 15%"}, {"frequency_cm-1": 189, "symmetry": "Bu (⊥ b)", "relative_intensity": 0, "raman_active": false, "kinetic_energy": "O 81%, S 15%"}, {"frequency_cm-1": 189, "symmetry": "Bg", "relative_intensity": null, "raman_active": true, "kinetic_energy": "O 83%"}, {"frequency_cm-1": 193, "symmetry": "Au (∥ b)", "relative_intensity": 2, "raman_active": false, "kinetic_energy": "O 86%"}, {"frequency_cm-1": 194, "symmetry": "Bu (⊥ b)", "relative_intensity": 2, "raman_active": false, "kinetic_energy": "O 79%"}, {"frequency_cm-1": 197, "symmetry": "Bu (⊥ b)", "relative_intensity": 0, "raman_active": false, "kinetic_energy": "O 70%, S 16%"}, {"frequency_cm-1": 198, "symmetry": "Au (∥ b)", "relative_intensity": 0, "raman_active": false, "kinetic_energy": "O 72%"}, {"frequency_cm-1": 203, "symmetry": "Ag", "relative_intensity": null, "raman_active": true, "kinetic_energy": "O 74%, S 24%"}, {"frequency_cm-1": 204, "symmetry": "Bg", "relative_intensity": null, "raman_active": true, "kinetic_energy": "O 71%, S 25%"}, {"frequency_cm-1": 215, "symmetry": "Bg", "relative_intensity": null, "raman_active": true, "kinetic_energy": "O 84%"}, {"frequency_cm-1": 216, "symmetry": "Ag", "relative_intensity": null, "raman_active": true, "kinetic_energy": "O 84%"}, {"frequency_cm-1": 227, "symmetry": "Bu (⊥ b)", "relative_intensity": 14, "raman_active": false, "kinetic_energy": "O 72%, Ge 20%"}, {"frequency_cm-1": 227, "symmetry": "Au (∥ b)", "relative_intensity": 2, "raman_active": false, "kinetic_energy": "O 73%, Ge 18%"}, {"frequency_cm-1": 245, "symmetry": "Ag", "relative_intensity": null, "raman_active": true, "kinetic_energy": "O 88%"}, {"frequency_cm-1": 248, "symmetry": "Bg", "relative_intensity": null, "raman_active": true, "kinetic_energy": "O 87%"}, {"frequency_cm-1": 261, "symmetry": "Bu (⊥ b)", "relative_intensity": 5, "raman_active": false, "kinetic_energy": "O 60%, Ge 30%"}, {"frequency_cm-1": 261, "symmetry": "Au (∥ b)", "relative_intensity": 4, "raman_active": false, "kinetic_energy": "O 57%, Ge 35%"}, {"frequency_cm-1": 268, "symmetry": "Au (∥ b)", "relative_intensity": 0, "raman_active": false, "kinetic_energy": "O 52%, Ge 33%"}, {"frequency_cm-1": 269, "symmetry": "Bu (⊥ b)", "relative_intensity": 0, "raman_active": false, "kinetic_energy": "O 51%, Ge 34%, S 15%"}, {"frequency_cm-1": 279, "symmetry": "Au (∥ b)", "relative_intensity": 3, "raman_active": false, "kinetic_energy": "O 54%, Ge 36%"}, {"frequency_cm-1": 279, "symmetry": "Bu (⊥ b)", "relative_intensity": 9, "raman_active": false, "kinetic_energy": "O 56%, Ge 35%"}, {"frequency_cm-1": 301, "symmetry": "Ag", "relative_intensity": null, "raman_active": true, "kinetic_energy": "O 93%"}, {"frequency_cm-1": 302, "symmetry": "Bg", "relative_intensity": null, "raman_active": true, "kinetic_energy": "O 98%"}, {"frequency_cm-1": 305, "symmetry": "Ag", "relative_intensity": null, "raman_active": true, "kinetic_energy": "O 90%"}, {"frequency_cm-1": 306, "symmetry": "Bg", "relative_intensity": null, "raman_active": true, "kinetic_energy": "O 91%"}, {"frequency_cm-1": 307, "symmetry": "Au (∥ b)", "relative_intensity": 2, "raman_active": false, "kinetic_energy": "O 84%"}, {"frequency_cm-1": 308, "symmetry": "Ag", "relative_intensity": null, "raman_active": true, "kinetic_energy": "O 87%"}, {"frequency_cm-1": 308, "symmetry": "Bu (⊥ b)", "relative_intensity": 0, "raman_active": false, "kinetic_energy": "O 89%"}, {"frequency_cm-1": 310, "symmetry": "Au (∥ b)", "relative_intensity": 0, "raman_active": false, "kinetic_energy": "O 88%"}, {"frequency_cm-1": 310, "symmetry": "Bu (⊥ b)", "relative_intensity": 3, "raman_active": false, "kinetic_energy": "O 87%"}, {"frequency_cm-1": 310, "symmetry": "Bg", "relative_intensity": null, "raman_active": true, "kinetic_energy": "O 82%, S 17%"}, {"frequency_cm-1": 315, "symmetry": "Au (∥ b)", "relative_intensity": 3, "raman_active": false, "kinetic_energy": "O 86%"}, {"frequency_cm-1": 317, "symmetry": "Bu (⊥ b)", "relative_intensity": 2, "raman_active": false, "kinetic_energy": "O 88%"}, {"frequency_cm-1": 321, "symmetry": "Ag", "relative_intensity": null, "raman_active": true, "kinetic_energy": "O 85%"}, {"frequency_cm-1": 322, "symmetry": "Bg", "relative_intensity": null, "raman_active": true, "kinetic_energy": "O 84%"}, {"frequency_cm-1": 324, "symmetry": "Au (∥ b)", "relative_intensity": 9, "raman_active": false, "kinetic_energy": "O 77%"}, {"frequency_cm-1": 324, "symmetry": "Bu (⊥ b)", "relative_intensity": 2, "raman_active": false, "kinetic_energy": "O 72%"}, {"frequency_cm-1": 341, "symmetry": "Ag", "relative_intensity": null, "raman_active": true, "kinetic_energy": "O 80%, S 20%"}, {"frequency_cm-1": 342, "symmetry": "Bg", "relative_intensity": null, "raman_active": true, "kinetic_energy": "O 80%, S 20%"}, {"frequency_cm-1": 356, "symmetry": "Au (∥ b)", "relative_intensity": 10, "raman_active": false, "kinetic_energy": "O 66%, Ge 21%"}, {"frequency_cm-1": 357, "symmetry": "Bu (⊥ b)", "relative_intensity": 3, "raman_active": false, "kinetic_energy": "O 64%, Ge 25%"}, {"frequency_cm-1": 371, "symmetry": "Ag", "relative_intensity": null, "raman_active": true, "kinetic_energy": "O 83%, S 17%"}, {"frequency_cm-1": 371, "symmetry": "Bg", "relative_intensity": null, "raman_active": true, "kinetic_energy": "O 83%, S 17%"}, {"frequency_cm-1": 380, "symmetry": "Au (∥ b)", "relative_intensity": 0, "raman_active": false, "kinetic_energy": "O 73%, S 22%"}, {"frequency_cm-1": 380, "symmetry": "Bu (⊥ b)", "relative_intensity": 3, "raman_active": false, "kinetic_energy": "O 73%, S 22%"}, {"frequency_cm-1": 390, "symmetry": "Bg", "relative_intensity": null, "raman_active": true, "kinetic_energy": "O 93%"}, {"frequency_cm-1": 391, "symmetry": "Ag", "relative_intensity": null, "raman_active": true, "kinetic_energy": "O 93%"}, {"frequency_cm-1": 407, "symmetry": "Bu (⊥ b)", "relative_intensity": 5, "raman_active": false, "kinetic_energy": "O 90%"}, {"frequency_cm-1": 407, "symmetry": "Au (∥ b)", "relative_intensity": 0, "raman_active": false, "kinetic_energy": "O 90%"}, {"frequency_cm-1": 454, "symmetry": "Bu (⊥ b)", "relative_intensity": 6, "raman_active": false, "kinetic_energy": "O 95%"}, {"frequency_cm-1": 454, "symmetry": "Ag", "relative_intensity": null, "raman_active": true, "kinetic_energy": "O 94%"}, {"frequency_cm-1": 455, "symmetry": "Bg", "relative_intensity": null, "raman_active": true, "kinetic_energy": "O 95%"}, {"frequency_cm-1": 455, "symmetry": "Au (∥ b)", "relative_intensity": 0, "raman_active": false, "kinetic_energy": "O 95%"}, {"frequency_cm-1": 469, "symmetry": "Ag", "relative_intensity": null, "raman_active": true, "kinetic_energy": "O 91%"}, {"frequency_cm-1": 470, "symmetry": "Bg", "relative_intensity": null, "raman_active": true, "kinetic_energy": "O 93%"}, {"frequency_cm-1": 474, "symmetry": "Bu (⊥ b)", "relative_intensity": 4, "raman_active": false, "kinetic_energy": "O 86%"}, {"frequency_cm-1": 477, "symmetry": "Au (∥ b)", "relative_intensity": 0, "raman_active": false, "kinetic_energy": "O 87%"}, {"frequency_cm-1": 482, "symmetry": "Ag", "relative_intensity": null, "raman_active": true, "kinetic_energy": "O 91%"}, {"frequency_cm-1": 484, "symmetry": "Bu (⊥ b)", "relative_intensity": 4, "raman_active": false, "kinetic_energy": "O 89%"}, {"frequency_cm-1": 484, "symmetry": "Au (∥ b)", "relative_intensity": 0, "raman_active": false, "kinetic_energy": "O 89%"}, {"frequency_cm-1": 484, "symmetry": "Bg", "relative_intensity": null, "raman_active": true, "kinetic_energy": "O 90%"}, {"frequency_cm-1": 498, "symmetry": "Au (∥ b)", "relative_intensity": 0, "raman_active": false, "kinetic_energy": "O 82%, S 17%"}, {"frequency_cm-1": 498, "symmetry": "Bu (⊥ b)", "relative_intensity": 0, "raman_active": false, "kinetic_energy": "O 82%, S 17%"}, {"frequency_cm-1": 499, "symmetry": "Ag", "relative_intensity": null, "raman_active": true, "kinetic_energy": "O 84%, S 16%"}, {"frequency_cm-1": 499, "symmetry": "Bg", "relative_intensity": null, "raman_active": true, "kinetic_energy": "O 85%, S 15%"}, {"frequency_cm-1": 530, "symmetry": "Ag", "relative_intensity": null, "raman_active": true, "kinetic_energy": "O 88%"}, {"frequency_cm-1": 530, "symmetry": "Bg", "relative_intensity": null, "raman_active": true, "kinetic_energy": "O 88%"}, {"frequency_cm-1": 532, "symmetry": "Bu (⊥ b)", "relative_intensity": 4, "raman_active": false, "kinetic_energy": "O 81%, S 18%"}, {"frequency_cm-1": 535, "symmetry": "Au (∥ b)", "relative_intensity": 2, "raman_active": false, "kinetic_energy": "O 78%, S 20%"}, {"frequency_cm-1": 535, "symmetry": "Au (∥ b)", "relative_intensity": 3, "raman_active": false, "kinetic_energy": "O 74%, S 25%"}, {"frequency_cm-1": 537, "symmetry": "Bu (⊥ b)", "relative_intensity": 21, "raman_active": false, "kinetic_energy": "O 78%, S 21%"}, {"frequency_cm-1": 541, "symmetry": "Ag", "relative_intensity": null, "raman_active": true, "kinetic_energy": "O 68%, S 32%"}, {"frequency_cm-1": 541, "symmetry": "Bg", "relative_intensity": null, "raman_active": true, "kinetic_energy": "O 80%, S 20%"}, {"frequency_cm-1": 545, "symmetry": "Ag", "relative_intensity": null, "raman_active": true, "kinetic_energy": "O 73%, S 27%"}, {"frequency_cm-1": 549, "symmetry": "Au (∥ b)", "relative_intensity": 31, "raman_active": false, "kinetic_energy": "O 68%, S 30%"}, {"frequency_cm-1": 551, "symmetry": "Bg", "relative_intensity": null, "raman_active": true, "kinetic_energy": "O 68%, S 32%"}, {"frequency_cm-1": 554, "symmetry": "Ag", "relative_intensity": null, "raman_active": true, "kinetic_energy": "O 69%, S 31%"}, {"frequency_cm-1": 556, "symmetry": "Bu (⊥ b)", "relative_intensity": 9, "raman_active": false, "kinetic_energy": "O 73%, S 26%"}, {"frequency_cm-1": 557, "symmetry": "Bg", "relative_intensity": null, "raman_active": true, "kinetic_energy": "O 71%, S 29%"}, {"frequency_cm-1": 557, "symmetry": "Au (∥ b)", "relative_intensity": 0, "raman_active": false, "kinetic_energy": "O 75%, S 24%"}, {"frequency_cm-1": 557, "symmetry": "Bu (⊥ b)", "relative_intensity": 24, "raman_active": false, "kinetic_energy": "O 72%, S 27%"}, {"frequency_cm-1": 561, "symmetry": "Au (∥ b)", "relative_intensity": 4, "raman_active": false, "kinetic_energy": "O 69%, S 31%"}, {"frequency_cm-1": 564, "symmetry": "Ag", "relative_intensity": null, "raman_active": true, "kinetic_energy": "O 73%, S 26%"}, {"frequency_cm-1": 569, "symmetry": "Bu (⊥ b)", "relative_intensity": 31, "raman_active": false, "kinetic_energy": "O 61%, S 36%"}, {"frequency_cm-1": 569, "symmetry": "Bg", "relative_intensity": null, "raman_active": true, "kinetic_energy": "O 65%, S 35%"}, {"frequency_cm-1": 591, "symmetry": "Ag", "relative_intensity": null, "raman_active": true, "kinetic_energy": "O 73%, S 26%"}, {"frequency_cm-1": 593, "symmetry": "Bg", "relative_intensity": null, "raman_active": true, "kinetic_energy": "O 74%, S 26%"}, {"frequency_cm-1": 596, "symmetry": "Ag", "relative_intensity": null, "raman_active": true, "kinetic_energy": "O 75%, S 25%"}, {"frequency_cm-1": 597, "symmetry": "Bg", "relative_intensity": null, "raman_active": true, "kinetic_energy": "O 74%, S 26%"}, {"frequency_cm-1": 598, "symmetry": "Bu (⊥ b)", "relative_intensity": 0, "raman_active": false, "kinetic_energy": "O 71%, S 25%"}, {"frequency_cm-1": 599, "symmetry": "Au (∥ b)", "relative_intensity": 2, "raman_active": false, "kinetic_energy": "O 70%, S 24%"}, {"frequency_cm-1": 602, "symmetry": "Bu (⊥ b)", "relative_intensity": 2, "raman_active": false, "kinetic_energy": "O 70%, S 26%"}, {"frequency_cm-1": 602, "symmetry": "Au (∥ b)", "relative_intensity": 0, "raman_active": false, "kinetic_energy": "O 71%, S 25%"}, {"frequency_cm-1": 603, "symmetry": "Ag", "relative_intensity": null, "raman_active": true, "kinetic_energy": "O 61%, S 39%"}, {"frequency_cm-1": 604, "symmetry": "Bg", "relative_intensity": null, "raman_active": true, "kinetic_energy": "O 64%, S 36%"}, {"frequency_cm-1": 626, "symmetry": "Bu (⊥ b)", "relative_intensity": 37, "raman_active": false, "kinetic_energy": "O 57%, S 33%"}, {"frequency_cm-1": 629, "symmetry": "Au (∥ b)", "relative_intensity": 1, "raman_active": false, "kinetic_energy": "O 58%, S 32%"}, {"frequency_cm-1": 642, "symmetry": "Bu (⊥ b)", "relative_intensity": 0, "raman_active": false, "kinetic_energy": "O 82%, S 18%"}, {"frequency_cm-1": 642, "symmetry": "Au (∥ b)", "relative_intensity": 0, "raman_active": false, "kinetic_energy": "O 81%, S 18%"}, {"frequency_cm-1": 644, "symmetry": "Ag", "relative_intensity": null, "raman_active": true, "kinetic_energy": "O 81%, S 19%"}, {"frequency_cm-1": 644, "symmetry": "Bg", "relative_intensity": null, "raman_active": true, "kinetic_energy": "O 82%, S 18%"}, {"frequency_cm-1": 652, "symmetry": "Ag", "relative_intensity": null, "raman_active": true, "kinetic_energy": "O 73%, S 27%"}, {"frequency_cm-1": 654, "symmetry": "Bg", "relative_intensity": null, "raman_active": true, "kinetic_energy": "O 72%, S 28%"}, {"frequency_cm-1": 659, "symmetry": "Bu (⊥ b)", "relative_intensity": 2, "raman_active": false, "kinetic_energy": "O 71%, S 26%"}, {"frequency_cm-1": 659, "symmetry": "Au (∥ b)", "relative_intensity": 5, "raman_active": false, "kinetic_energy": "O 72%, S 26%"}, {"frequency_cm-1": 677, "symmetry": "Ag", "relative_intensity": null, "raman_active": true, "kinetic_energy": "O 82%, S 18%"}, {"frequency_cm-1": 678, "symmetry": "Bg", "relative_intensity": null, "raman_active": true, "kinetic_energy": "O 82%, S 18%"}, {"frequency_cm-1": 683, "symmetry": "Au (∥ b)", "relative_intensity": 12, "raman_active": false, "kinetic_energy": "O 79%, S 18%"}, {"frequency_cm-1": 688, "symmetry": "Bu (⊥ b)", "relative_intensity": 9, "raman_active": false, "kinetic_energy": "O 81%, S 17%"}, {"frequency_cm-1": 720, "symmetry": "Ag", "relative_intensity": null, "raman_active": true, "kinetic_energy": "O 93%", "motion": "stretches S–O"}, {"frequency_cm-1": 722, "symmetry": "Bg", "relative_intensity": null, "raman_active": true, "kinetic_energy": "O 92%", "motion": "stretches S–O"}, {"frequency_cm-1": 732, "symmetry": "Bu (⊥ b)", "relative_intensity": 48, "raman_active": false, "kinetic_energy": "O 89%", "motion": "stretches S–O"}, {"frequency_cm-1": 732, "symmetry": "Au (∥ b)", "relative_intensity": 5, "raman_active": false, "kinetic_energy": "O 90%", "motion": "stretches S–O"}, {"frequency_cm-1": 763, "symmetry": "Bu (⊥ b)", "relative_intensity": 18, "raman_active": false, "kinetic_energy": "O 54%, S 46%"}, {"frequency_cm-1": 764, "symmetry": "Ag", "relative_intensity": null, "raman_active": true, "kinetic_energy": "O 54%, S 46%"}, {"frequency_cm-1": 766, "symmetry": "Bg", "relative_intensity": null, "raman_active": true, "kinetic_energy": "O 54%, S 46%"}, {"frequency_cm-1": 768, "symmetry": "Au (∥ b)", "relative_intensity": 0, "raman_active": false, "kinetic_energy": "O 54%, S 45%"}, {"frequency_cm-1": 858, "symmetry": "Au (∥ b)", "relative_intensity": 1, "raman_active": false, "kinetic_energy": "O 68%, S 31%", "motion": "stretches S–O"}, {"frequency_cm-1": 859, "symmetry": "Bu (⊥ b)", "relative_intensity": 74, "raman_active": false, "kinetic_energy": "O 68%, S 31%", "motion": "stretches S–O"}, {"frequency_cm-1": 860, "symmetry": "Ag", "relative_intensity": null, "raman_active": true, "kinetic_energy": "O 69%, S 31%", "motion": "stretches S–O"}, {"frequency_cm-1": 873, "symmetry": "Bg", "relative_intensity": null, "raman_active": true, "kinetic_energy": "O 73%, S 27%", "motion": "stretches S–O"}, {"frequency_cm-1": 936, "symmetry": "Ag", "relative_intensity": null, "raman_active": true, "kinetic_energy": "O 80%, S 20%", "motion": "stretches S–O"}, {"frequency_cm-1": 940, "symmetry": "Ag", "relative_intensity": null, "raman_active": true, "kinetic_energy": "O 83%, S 17%", "motion": "stretches S–O"}, {"frequency_cm-1": 940, "symmetry": "Bg", "relative_intensity": null, "raman_active": true, "kinetic_energy": "O 84%, S 16%", "motion": "stretches S–O"}, {"frequency_cm-1": 959, "symmetry": "Bg", "relative_intensity": null, "raman_active": true, "kinetic_energy": "O 75%, S 25%", "motion": "stretches S–O"}, {"frequency_cm-1": 959, "symmetry": "Au (∥ b)", "relative_intensity": 34, "raman_active": false, "kinetic_energy": "O 81%, S 19%", "motion": "stretches S–O"}, {"frequency_cm-1": 963, "symmetry": "Bu (⊥ b)", "relative_intensity": 56, "raman_active": false, "kinetic_energy": "O 82%, S 18%", "motion": "stretches S–O"}, {"frequency_cm-1": 979, "symmetry": "Bu (⊥ b)", "relative_intensity": 19, "raman_active": false, "kinetic_energy": "O 86%", "motion": "stretches S–O"}, {"frequency_cm-1": 980, "symmetry": "Au (∥ b)", "relative_intensity": 7, "raman_active": false, "kinetic_energy": "O 87%", "motion": "stretches S–O"}, {"frequency_cm-1": 1005, "symmetry": "Au (∥ b)", "relative_intensity": 67, "raman_active": false, "kinetic_energy": "O 75%, S 25%", "motion": "stretches S–O"}, {"frequency_cm-1": 1005, "symmetry": "Bu (⊥ b)", "relative_intensity": 27, "raman_active": false, "kinetic_energy": "O 76%, S 24%", "motion": "stretches S–O"}, {"frequency_cm-1": 1073, "symmetry": "Ag", "relative_intensity": null, "raman_active": true, "kinetic_energy": "O 85%, S 15%", "motion": "stretches S–O"}, {"frequency_cm-1": 1075, "symmetry": "Bg", "relative_intensity": null, "raman_active": true, "kinetic_energy": "O 83%, S 17%", "motion": "stretches S–O"}, {"frequency_cm-1": 1105, "symmetry": "Au (∥ b)", "relative_intensity": 11, "raman_active": false, "kinetic_energy": "O 91%", "motion": "stretches S–O"}, {"frequency_cm-1": 1108, "symmetry": "Ag", "relative_intensity": null, "raman_active": true, "kinetic_energy": "O 90%", "motion": "stretches S–O"}, {"frequency_cm-1": 1108, "symmetry": "Bu (⊥ b)", "relative_intensity": 7, "raman_active": false, "kinetic_energy": "O 90%", "motion": "stretches S–O"}, {"frequency_cm-1": 1108, "symmetry": "Bg", "relative_intensity": null, "raman_active": true, "kinetic_energy": "O 90%", "motion": "stretches S–O"}, {"frequency_cm-1": 1195, "symmetry": "Ag", "relative_intensity": null, "raman_active": true, "kinetic_energy": "O 72%, S 28%", "motion": "stretches S–O"}, {"frequency_cm-1": 1196, "symmetry": "Bg", "relative_intensity": null, "raman_active": true, "kinetic_energy": "O 72%, S 28%", "motion": "stretches S–O"}, {"frequency_cm-1": 1198, "symmetry": "Bg", "relative_intensity": null, "raman_active": true, "kinetic_energy": "O 72%, S 28%", "motion": "stretches S–O"}, {"frequency_cm-1": 1198, "symmetry": "Ag", "relative_intensity": null, "raman_active": true, "kinetic_energy": "O 72%, S 28%", "motion": "stretches S–O"}, {"frequency_cm-1": 1199, "symmetry": "Bu (⊥ b)", "relative_intensity": 68, "raman_active": false, "kinetic_energy": "O 71%, S 29%", "motion": "stretches S–O"}, {"frequency_cm-1": 1202, "symmetry": "Au (∥ b)", "relative_intensity": 15, "raman_active": false, "kinetic_energy": "O 71%, S 29%", "motion": "stretches S–O"}, {"frequency_cm-1": 1204, "symmetry": "Au (∥ b)", "relative_intensity": 6, "raman_active": false, "kinetic_energy": "O 70%, S 30%", "motion": "stretches S–O"}, {"frequency_cm-1": 1206, "symmetry": "Bu (⊥ b)", "relative_intensity": 0, "raman_active": false, "kinetic_energy": "O 70%, S 30%", "motion": "stretches S–O"}, {"frequency_cm-1": 1230, "symmetry": "Au (∥ b)", "relative_intensity": 47, "raman_active": false, "kinetic_energy": "O 68%, S 31%", "motion": "stretches S–O"}, {"frequency_cm-1": 1232, "symmetry": "Bu (⊥ b)", "relative_intensity": 16, "raman_active": false, "kinetic_energy": "O 68%, S 32%", "motion": "stretches S–O"}, {"frequency_cm-1": 1263, "symmetry": "Ag", "relative_intensity": null, "raman_active": true, "kinetic_energy": "O 64%, S 36%", "motion": "stretches S–O"}, {"frequency_cm-1": 1266, "symmetry": "Bg", "relative_intensity": null, "raman_active": true, "kinetic_energy": "O 64%, S 36%", "motion": "stretches S–O"}, {"frequency_cm-1": 1312, "symmetry": "Bu (⊥ b)", "relative_intensity": 52, "raman_active": false, "kinetic_energy": "O 55%, S 45%", "motion": "stretches S–O"}, {"frequency_cm-1": 1313, "symmetry": "Au (∥ b)", "relative_intensity": 0, "raman_active": false, "kinetic_energy": "O 55%, S 45%", "motion": "stretches S–O"}, {"frequency_cm-1": 1313, "symmetry": "Ag", "relative_intensity": null, "raman_active": true, "kinetic_energy": "O 55%, S 45%", "motion": "stretches S–O"}, {"frequency_cm-1": 1318, "symmetry": "Bg", "relative_intensity": null, "raman_active": true, "kinetic_energy": "O 55%, S 45%", "motion": "stretches S–O"}, {"frequency_cm-1": 1327, "symmetry": "Ag", "relative_intensity": null, "raman_active": true, "kinetic_energy": "O 55%, S 45%", "motion": "stretches S–O"}, {"frequency_cm-1": 1329, "symmetry": "Bg", "relative_intensity": null, "raman_active": true, "kinetic_energy": "O 55%, S 45%", "motion": "stretches S–O"}, {"frequency_cm-1": 1331, "symmetry": "Bu (⊥ b)", "relative_intensity": 70, "raman_active": false, "kinetic_energy": "O 56%, S 44%", "motion": "stretches S–O"}, {"frequency_cm-1": 1336, "symmetry": "Au (∥ b)", "relative_intensity": 0, "raman_active": false, "kinetic_energy": "O 56%, S 44%", "motion": "stretches S–O"}, {"frequency_cm-1": 1351, "symmetry": "Ag", "relative_intensity": null, "raman_active": true, "kinetic_energy": "O 55%, S 45%", "motion": "stretches S–O"}, {"frequency_cm-1": 1352, "symmetry": "Bg", "relative_intensity": null, "raman_active": true, "kinetic_energy": "O 55%, S 45%", "motion": "stretches S–O"}, {"frequency_cm-1": 1358, "symmetry": "Au (∥ b)", "relative_intensity": 100, "raman_active": false, "kinetic_energy": "O 54%, S 46%", "motion": "stretches S–O"}, {"frequency_cm-1": 1378, "symmetry": "Au (∥ b)", "relative_intensity": 0, "raman_active": false, "kinetic_energy": "O 55%, S 45%", "motion": "stretches S–O"}, {"frequency_cm-1": 1378, "symmetry": "Bg", "relative_intensity": null, "raman_active": true, "kinetic_energy": "O 55%, S 45%", "motion": "stretches S–O"}, {"frequency_cm-1": 1382, "symmetry": "Ag", "relative_intensity": null, "raman_active": true, "kinetic_energy": "O 55%, S 45%", "motion": "stretches S–O"}, {"frequency_cm-1": 1383, "symmetry": "Bu (⊥ b)", "relative_intensity": 32, "raman_active": false, "kinetic_energy": "O 55%, S 45%", "motion": "stretches S–O"}, {"frequency_cm-1": 1389, "symmetry": "Bu (⊥ b)", "relative_intensity": 20, "raman_active": false, "kinetic_energy": "O 54%, S 45%", "motion": "stretches S–O"}, {"frequency_cm-1": 1404, "symmetry": "Bu (⊥ b)", "relative_intensity": 79, "raman_active": false, "kinetic_energy": "O 53%, S 47%", "motion": "stretches S–O"}, {"frequency_cm-1": 1405, "symmetry": "Ag", "relative_intensity": null, "raman_active": true, "kinetic_energy": "O 53%, S 47%", "motion": "stretches S–O"}, {"frequency_cm-1": 1434, "symmetry": "Au (∥ b)", "relative_intensity": 11, "raman_active": false, "kinetic_energy": "O 54%, S 46%", "motion": "stretches S–O"}, {"frequency_cm-1": 1436, "symmetry": "Bg", "relative_intensity": null, "raman_active": true, "kinetic_energy": "O 54%, S 46%", "motion": "stretches S–O"}]}, "structure": {"cell": {"a": 7.005, "b": 13.101, "c": 13.39, "beta": 114.04}, "sites": [["Sr", "4e", 0.3555, 0.1359, 0.6589], ["Ge", "2a", 0, 0, 0], ["S", "4e", 0.1246, 0.7201, 0.5883], ["S", "4e", 0.1853, 0.5284, 0.895], ["S", "4e", 0.2654, 0.0833, 0.2291], ["S", "4e", 0.2801, 0.1505, 0.9397], ["O", "4e", 0.0354, 0.6972, 0.0147], ["O", "4e", 0.0368, 0.0431, 0.6578], ["O", "4e", 0.0439, 0.1865, 0.8614], ["O", "4e", 0.081, 0.0223, 0.1492], ["O", "4e", 0.1419, 0.6258, 0.5276], ["O", "4e", 0.2188, 0.0826, 0.3336], ["O", "4e", 0.2489, 0.1885, 0.1977], ["O", "4e", 0.2457, 0.0604, 0.0013], ["O", "4e", 0.2661, 0.0063, 0.5062], ["O", "4e", 0.3079, 0.6037, 0.8695], ["O", "4e", 0.311, 0.7364, 0.6838], ["O", "4e", 0.3631, 0.1196, 0.8637], ["O", "4e", 0.3821, 0.2313, 0.0139], ["O", "4e", 0.4583, 0.0323, 0.2492]], "relaxed_in": "r²SCAN", "starting_structure": "a calculated one from the Materials Project"}, "ground_state": {"method": "r²SCAN", "program": "dft", "energy_above_hull_meV_per_atom": 0, "magnetic_order": "none"}, "notes_on_the_results": {"notes": ["The Born charges, as means over directions and each element's atoms, are 2.83 for Sr, 3.97 for Ge, 3.39 for S and −1.31 for O. A line's dipole needn't follow from the mean Born charges, since their principal values run from 2.89 to 4.73 for Ge, from 2.75 to 4.13 for S and from −3.00 to −0.68 for O."]}, "run_times": {"this_property": ["r²SCAN DFPT Γ-point phonons, permittivity and Born charges with their ground state (78 atoms, 12 k-points, further k-points of its own for the field's response): 10 min on 16 vCPUs (Intel Xeon)."]}}